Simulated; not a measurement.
{"formula": "CsHoS2", "space_group": "R-3m", "property": "Seebeck coefficient against doping and temperature", "of": {"carriers": "electrons"}, "method": {"name": "Boltzmann equation at a constant relaxation time, on r²SCAN's bands with spin–orbit coupling and without rVV10", "program": "VASP 6.6.1 and BoltzTraP2 26.3.1", "known_error": "In our only tests with gaps over 1 eV in r²SCAN, on three oxides and TiCoSb, whose gaps reach 2.2 eV, it fell short of all 14 measured coefficients, typically by a third. Our checks add no k-points between the lines that a note describes, so a value can occasionally be off by several times what they show, above all where many bands cross near an edge, as in a supercell."}, "notes": ["The bands are VASP's, with its own PAW files, since our DFT code can't give spin–orbit coupling with the PAW files that we made to hold 4f in the core. So their gap without the coupling can differ from the ground state's.", "Each mass is that of one parabolic band with as many electrons and the same conductivity or Seebeck coefficient.", "The values without an axis are for grains of all orientations side by side.", "While one sign of carrier conducts, the coefficient depends on how the relaxation time changes with energy, and not on its length. The second set of values has scattering in proportion to the density of states, which in doped crystals missed measurements by more, nearly always falling short, and sometimes had the wrong sign.", "The highest power factor is sought among the dopings of 10¹⁷ to 10²¹ per cm³ that give the coefficient the carriers' own sign, and leave the Fermi level within 0.5 eV of the gap.", "Doping only moves the Fermi level in the static crystal's bands, which is crude at 10²¹ per cm³. Phonon drag and polarons are left out, and whether the crystal can be so doped or so heated isn't calculated.", "The remaining notes are on the crystal's structure and ground state.", "Ho is calculated as trivalent, with its 4f electrons held in the core, so their moment and levels are left out. Its PAW file is pslibrary's, regenerated with an added f projector that was set by agreement with VASP.", "The gap in r²SCAN+rVV10 is usually too narrow, but the 4f levels that are left out, above all Pr's and Tb's, can really lie inside a wide gap, and make the real one narrower still."], "structure": {"cell": {"a": 4.032, "c": 24.042}, "sites": [["Cs", "3a", 0, 0, 0], ["Ho", "3b", 0, 0, 0.5], ["S", "6c", 0, 0, 0.2274]], "relaxed_in": "r²SCAN+rVV10", "starting_structure": "a calculated one from the Materials Project"}, "values": {"net_doping_per_cm3": [1e+18, 1e+19, 1e+20, 1e+21], "seebeck_coefficient_microvolt_per_K": {"300 K": [-511, -315, -137, -36], "600 K": [-602, -404, -214, -69], "900 K": [-655, -457, -263, -99]}, "seebeck_coefficient_with_scattering_by_density_of_states_microvolt_per_K": {"300 K": [-466, -271, -102, -20], "600 K": [-554, -357, -170, -41], "900 K": [-606, -408, -216, -62]}, "seebeck_coefficient_by_axis_microvolt_per_K": {"a": {"300 K": [-512, -315, -137, -36], "600 K": [-602, -405, -214, -70], "900 K": [-656, -458, -264, -102]}, "c": {"300 K": [-510, -314, -136, -34], "600 K": [-600, -402, -212, -66], "900 K": [-652, -454, -260, -93]}}, "conductivity_over_relaxation_time_1e18_per_ohm_m_s": {"300 K": [0.06, 0.6, 5.9, 54], "600 K": [0.058, 0.58, 5.8, 54], "900 K": [0.057, 0.57, 5.6, 53]}, "conductivity_over_relaxation_time_by_axis_1e18_per_ohm_m_s": {"a": {"300 K": [0.065, 0.65, 6.4, 60], "600 K": [0.063, 0.63, 6.3, 59], "900 K": [0.062, 0.62, 6.1, 58]}, "c": {"300 K": [0.05, 0.5, 4.9, 44], "600 K": [0.048, 0.48, 4.8, 43], "900 K": [0.047, 0.46, 4.6, 42]}}, "fermi_level_above_the_conduction_band_bottom_eV": {"300 K": [-0.09, -0.03, 0.06, 0.3], "600 K": [-0.23, -0.11, 0.03, 0.29], "900 K": [-0.4, -0.22, -0.02, 0.28]}, "conductivity_mass_in_electron_masses": {"300 K": [0.47, 0.47, 0.48, 0.52], "600 K": [0.48, 0.48, 0.49, 0.53], "900 K": [0.5, 0.5, 0.5, 0.54]}, "seebeck_mass_in_electron_masses": {"300 K": [1.1, 1.1, 1.2, 1.2], "600 K": [1.2, 1.2, 1.2, 1.2], "900 K": [1.2, 1.2, 1.2, 1.2]}, "highest_power_factor_over_relaxation_time_1e10_W_per_m_K2_s": {"300 K": 11, "600 K": 31, "900 K": 55}, "doping_at_that_power_factor_per_cm3": {"300 K": 1e+20, "600 K": 3e+20, "900 K": 5e+20}, "seebeck_coefficient_at_that_power_factor_microvolt_per_K": {"300 K": -129, "600 K": -136, "900 K": -139}, "gap_of_these_bands_eV": 2.41}, "ground_state": {"method": "r²SCAN+rVV10", "program": "our DFT code", "energy_above_hull_meV_per_atom": 0, "magnetic_order_without_4f_moments": "none"}, "notes_on_the_results": {"notes": ["The bands have a gap of 2.41 eV, against a gap of 2.47 eV without spin–orbit coupling. The 4f electrons of Ho are held in the core. That leaves out their moments, which would scatter the carriers, and their levels, which may lie in the gap and trap them.", "Within 0.3 eV of their bottom, the conduction bands have minima at the zone-boundary point k = (0, 0.5, 1) (3 valleys). Here k is in the reciprocal axes of the conventional cell. Valleys with a barrier of under 15 meV between them count as one. Where two bands cross, the interpolation can make the crossing look like a valley.", "The sums count the calculated bands' states within 1.2 eV of the band edges, with BoltzTraP2's limit on the Fermi function's argument (fd._FD_XMAX) set to 60. For the second set, our script finds the mean squared velocity at each energy in bins of 0.005 meV, on up to eight randomly shifted k-meshes.", "BoltzTraP2 interpolated the bands from 1,145 k-points that symmetry leaves distinct, and misses further points near the edges by about 1 meV. The crystal's lattice planes lie up to 8.0 Å apart, so each k-point near a band edge was put on a line of 16 across the zone, at right angles to those planes. As a check, the sums were repeated with lines of half as many, and with a Fourier series that is smoother from one line to the next, each time with other random shifts. That changes the given tables of Seebeck coefficients and conductivities by 1% or less, with a coefficient's size taken as at least 86 μV/K and at most 500."]}, "run_times": {"this_property": ["VASP, r²SCAN single point, 2 runs (4 atoms): 15 s (49 k-points, light settings) and 30 s (242 k-points) on 4 vCPUs (Intel Xeon).", "VASP, r²SCAN single point with band energies (4 atoms, 100 k-points, bands at 77 k-points): 1.7 min on 4 vCPUs (Intel Xeon).", "VASP, r²SCAN+SOC single point with band energies, 7 runs (4 atoms, 100 k-points): from 5.1 min (bands at 48 k-points) to 29 min (bands at 235 k-points) on 4 vCPUs, summing to 2.2 h.", "BoltzTraP2, band interpolation and Boltzmann transport, 3 runs (4 atoms, 4 bands): from 12 s (581 irreducible k-points) to 21 s (1,145 irreducible k-points) on 4 vCPUs (AMD EPYC), summing to 49 s.", "BoltzTraP2, band interpolation and search for valleys (4 atoms, 4 bands, 212 irreducible k-points): 4 s on 4 vCPUs (Intel Xeon).", "Together these used 9.2 vCPU-hours."]}}